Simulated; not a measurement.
{"formula": "MoI2", "space_group": "Cmce", "property": "formation and cohesive energy", "units": {"formation energy": "eV per atom", "cohesive energy": "eV per atom"}, "notes": ["The measured volume is a single paper's, mostly at room temperature, and other papers' can differ from it by 1 or 2%.", "These energies are for 0 K, without zero-point motion, and without spin–orbit coupling unless their method names it.", "The starting structure is a measured one from the Crystallography Open Database, with 36 atoms in the primitive cell.", "The ground states with a U are in r²SCAN+U+rVV10 (U = 2.7 eV on Mo) and PBE+U (U = 4.38 eV on Mo).", "Each ground state has the lowest of a few collinear magnetic orders, which needn't be the real crystal's.", "A method without structure_from relaxed the crystal itself. Its time sums all of its runs on this crystal, with any search of magnetic orders. A method with structure_from starts from that ground state, whose runs its time leaves out, and so does one with relaxed_again_from, which then relaxes the crystal by its own method. Runs on elements and free atoms, which many crystals share, are mostly left out too. Machines differ, so like runs' times can differ severalfold. K-points are counted before symmetry."], "caution": "Some of these results are doubtful; see the notes after them.", "calculated": {"learned potentials": [{"method": "MACE-MPA-0 (a learned potential that was trained on PBE), at its own relaxed structure and not DFT's", "program": "UPET 0.3.1; MACE 0.3.16; ASE 3.30", "values": {"formation energy": -0.395}, "vCPU_hours": 0.32, "longest_run": "The learned potentials MACE-MPA-0, PET-MAD, PET-OMat and PET-OMATPES, relaxation in each (48 atoms): 89 s on 4 vCPUs (AMD EPYC)", "time_is_shared_with": ["PET-MAD", "PET-OMATPES", "PET-OMat"]}, {"method": "PET-MAD (a learned potential that was trained on r²SCAN), at its own relaxed structure and not DFT's", "program": "UPET 0.3.1; MACE 0.3.16; ASE 3.30", "values": {"formation energy": -0.463}, "vCPU_hours": 0.32, "longest_run": "The learned potentials MACE-MPA-0, PET-MAD, PET-OMat and PET-OMATPES, relaxation in each (48 atoms): 89 s on 4 vCPUs (AMD EPYC)", "time_is_shared_with": ["PET-OMATPES", "PET-OMat", "MACE-MPA-0"]}, {"method": "PET-OMat (a learned potential that was trained on PBE), at its own relaxed structure and not DFT's", "program": "UPET 0.3.1; MACE 0.3.16; ASE 3.30", "values": {"formation energy": -0.4}, "vCPU_hours": 0.32, "longest_run": "The learned potentials MACE-MPA-0, PET-MAD, PET-OMat and PET-OMATPES, relaxation in each (48 atoms): 89 s on 4 vCPUs (AMD EPYC)", "time_is_shared_with": ["PET-MAD", "PET-OMATPES", "MACE-MPA-0"]}, {"method": "PET-OMATPES (a learned potential that was trained on r²SCAN), at its own relaxed structure and not DFT's", "program": "UPET 0.3.1; MACE 0.3.16; ASE 3.30", "values": {"formation energy": -0.475}, "vCPU_hours": 0.32, "longest_run": "The learned potentials MACE-MPA-0, PET-MAD, PET-OMat and PET-OMATPES, relaxation in each (48 atoms): 89 s on 4 vCPUs (AMD EPYC)", "time_is_shared_with": ["PET-MAD", "PET-OMat", "MACE-MPA-0"]}], "the local density approximation": [{"method": "LDA", "program": "our DFT code", "notes": ["Its PAW files were made for PBE, and in tests two programs' LDA formation energies typically differed by 0.01 eV per atom, and by 0.02 in oxides."], "values": {"formation energy": -0.388}, "volume_above_measured_percent": -5.1, "magnetic_order": "none", "vCPU_hours": 1.0, "longest_run": "Our DFT code, LDA relaxation (36 atoms, 8 k-points, 6 steps): 63 s on 16 vCPUs (AMD EPYC)"}], "GGAs": [{"method": "AM05", "program": "VASP 6.6.1", "caution": "Some of these results are doubtful; see the notes after them.", "values": {"formation energy": -0.389}, "volume_above_measured_percent": 16.5, "magnetic_order": "none"}, {"method": "BLYP", "program": "our DFT code", "caution": "Some of these results are doubtful; see the notes after them.", "values": {"formation energy": -0.391}, "volume_above_measured_percent": 36.8, "magnetic_order": "none", "vCPU_hours": 1.3, "longest_run": "Our DFT code, BLYP single point (36 atoms, 8 k-points, spin-polarised): 3.2 min on 4 vCPUs (Intel Xeon)"}, {"method": "PBE", "program": "VASP 6.6.1", "caution": "Some of these results are doubtful; see the notes after them.", "values": {"formation energy": -0.395}, "volume_above_measured_percent": 16.1, "magnetic_order": "none"}, {"method": "PBE", "program": "our DFT code", "caution": "Some of these results are doubtful; see the notes after them.", "values": {"formation energy": -0.397}, "volume_above_measured_percent": 16.1, "magnetic_order": "none", "vCPU_hours": 1.9, "longest_run": "Our DFT code, PBE single point (36 atoms, 8 k-points, spin-polarised): 3.2 min on 4 vCPUs (Intel Xeon)"}, {"method": "PBEsol", "program": "our DFT code", "values": {"formation energy": -0.397}, "volume_above_measured_percent": 2.3, "magnetic_order": "none", "vCPU_hours": 0.76, "longest_run": "Our DFT code, PBEsol single point with band energies (36 atoms, 8 k-points, bands at 6 k-points): 72 s on 4 vCPUs (Intel Xeon)"}, {"method": "PBEsol", "program": "VASP 6.6.1", "values": {"formation energy": -0.394}, "volume_above_measured_percent": 2.4, "magnetic_order": "none"}, {"method": "revPBE", "program": "our DFT code", "caution": "Some of these results are doubtful; see the notes after them.", "values": {"formation energy": -0.385}, "volume_above_measured_percent": 35.5, "magnetic_order": "none", "vCPU_hours": 1.2, "longest_run": "Our DFT code, revPBE single point with band energies (36 atoms, 8 k-points, bands at 26 k-points): 46 s on 16 vCPUs (Intel Xeon)"}, {"method": "RPBE", "program": "our DFT code", "caution": "Some of these results are doubtful; see the notes after them.", "values": {"formation energy": -0.383}, "volume_above_measured_percent": 34.7, "magnetic_order": "none", "vCPU_hours": 1.0, "longest_run": "Our DFT code, RPBE relaxation (36 atoms, 8 k-points, 9 steps): 54 s on 16 vCPUs (AMD EPYC)"}], "GGAs with dispersion forces": [{"method": "BEEF-vdW", "program": "VASP 6.6.1", "values": {"formation energy": -0.353}, "volume_above_measured_percent": 12.6, "magnetic_order": "none"}, {"method": "optB86b-vdW", "program": "VASP 6.6.1", "values": {"formation energy": -0.349}, "volume_above_measured_percent": 0.3, "magnetic_order": "none"}, {"method": "optB88-vdW", "program": "VASP 6.6.1", "values": {"formation energy": -0.358}, "volume_above_measured_percent": 2.2, "magnetic_order": "none"}, {"method": "PBE+D3", "program": "our DFT code", "values": {"formation energy": -0.306}, "volume_above_measured_percent": -1.9, "magnetic_order": "none", "vCPU_hours": 1.3, "longest_run": "Our DFT code, PBE+D3 single point (36 atoms, 8 k-points, spin-polarised): 3.2 min on 4 vCPUs (Intel Xeon)"}, {"method": "rev-vdW-DF2", "program": "VASP 6.6.1", "values": {"formation energy": -0.349}, "volume_above_measured_percent": 0.7, "magnetic_order": "none"}, {"method": "revPBE+D3", "program": "our DFT code", "values": {"formation energy": -0.238}, "volume_above_measured_percent": -5.2, "magnetic_order": "none", "vCPU_hours": 0.85, "longest_run": "Our DFT code, revPBE+D3 single point (36 atoms, 8 k-points, spin-polarised): 46 s on 4 vCPUs (AMD EPYC)"}, {"method": "rVV10", "program": "VASP 6.6.1", "values": {"formation energy": -0.297}, "volume_above_measured_percent": 2.5, "magnetic_order": "none"}, {"method": "vdW-DF-cx", "program": "VASP 6.6.1", "values": {"formation energy": -0.35}, "volume_above_measured_percent": -0.7, "magnetic_order": "none"}, {"method": "vdW-DF2", "program": "VASP 6.6.1", "values": {"formation energy": -0.333}, "volume_above_measured_percent": 13.1, "magnetic_order": "none"}, {"method": "vdW-DF3-opt2", "program": "VASP 6.6.1", "values": {"formation energy": -0.349}, "volume_above_measured_percent": -0.5, "magnetic_order": "none"}, {"method": "BEEF-vdW, with its ensemble's spread", "program": "VASP 6.6.1", "relaxed_again_from": "r²SCAN+U+rVV10", "uncertainty_of_the_calculation": {"formation energy": 0.07}, "values": {"formation energy": -0.353}}], "meta-GGAs": [{"method": "LAK", "program": "VASP 6.6.1", "values": {"formation energy": -0.452}, "volume_above_measured_percent": 9.9, "magnetic_order": "none"}, {"method": "MS2", "program": "VASP 6.6.1", "values": {"formation energy": -0.403}, "volume_above_measured_percent": 9.7, "magnetic_order": "none"}, {"method": "OFR2", "program": "VASP 6.6.1", "notes": ["In our tests this functional took one or more elements, which it isn't run on, to energies that seem too low by over 0.1 eV per atom. A compound could do the same."], "values": {"formation energy": -0.429}, "volume_above_measured_percent": 3.4, "magnetic_order": "none"}, {"method": "revTPSS", "program": "VASP 6.6.1", "notes": ["In our tests this functional took one or more elements, which it isn't run on, to energies that seem too low by over 0.1 eV per atom. A compound could do the same."], "caution": "Some of these results are doubtful; see the notes after them.", "values": {"formation energy": -0.401}, "volume_above_measured_percent": 13.9, "magnetic_order": "none"}, {"method": "r²SCAN", "program": "our DFT code", "values": {"formation energy": -0.473, "cohesive energy": 3.19}, "volume_above_measured_percent": 9.4, "magnetic_order": "none", "vCPU_hours": 1.3, "longest_run": "Our DFT code, r²SCAN single point with band energies (36 atoms, 8 k-points, bands at 24 k-points): 53 s on 16 vCPUs (Intel Xeon)"}, {"method": "r²SCAN", "program": "VASP 6.6.1", "values": {"formation energy": -0.475, "cohesive energy": 3.18}, "volume_above_measured_percent": 9.5, "magnetic_order": "none"}, {"method": "r²SCAN", "program": "ABINIT 10.8.3", "values": {"formation energy": -0.462}, "volume_above_measured_percent": 9.6, "magnetic_order": "none"}, {"method": "r²SCAN+D3", "program": "our DFT code", "values": {"formation energy": -0.423}, "volume_above_measured_percent": 1.6, "magnetic_order": "none", "vCPU_hours": 1.1, "longest_run": "Our DFT code, r²SCAN+D3 single point with band energies (36 atoms, 8 k-points, bands at 22 k-points): 43 s on 16 vCPUs (Intel Xeon)"}, {"method": "r²SCAN+D4", "program": "our DFT code", "values": {"formation energy": -0.449}, "volume_above_measured_percent": 3.4, "magnetic_order": "none", "vCPU_hours": 1.4, "longest_run": "Our DFT code, r²SCAN+D4 single point with band energies (36 atoms, 8 k-points, bands at 25 k-points): 52 s on 16 vCPUs (AMD EPYC)"}, {"method": "r²SCAN+rVV10", "program": "our DFT code", "values": {"formation energy": -0.437, "cohesive energy": 3.41}, "volume_above_measured_percent": 1.3, "magnetic_order": "none", "vCPU_hours": 0.73, "H100_GPU_hours": 0.0022, "longest_run": "Our DFT code, r²SCAN+rVV10 single point (36 atoms, 8 k-points, spin-polarised): 77 s on 4 vCPUs (Intel Xeon Platinum 8488C)"}, {"method": "r²SCAN-L", "program": "VASP 6.6.1", "notes": ["In our tests this functional took one or more elements, which it isn't run on, to energies that seem too low by over 0.1 eV per atom. A compound could do the same."], "values": {"formation energy": -0.446}, "volume_above_measured_percent": 8.9, "magnetic_order": "none"}, {"method": "SCAN", "program": "VASP 6.6.1", "values": {"formation energy": -0.42}, "volume_above_measured_percent": 7.6, "magnetic_order": "none"}, {"method": "r²SCAN+rVV10, corrected for spin–orbit coupling", "program": "our DFT code", "structure_from": "r²SCAN+rVV10", "spin_orbit_shift_from": {"formation energy": "r²SCAN+rVV10+SOC in our DFT code", "cohesive energy": "r²SCAN+rVV10+SOC in our DFT code"}, "values": {"formation energy": -0.42}, "vCPU_hours": 0.31, "longest_run": "Our DFT code, r²SCAN+rVV10+SOC single point with band energies (36 atoms, 8 k-points, bands at 11 k-points): 70 s on 16 vCPUs (AMD EPYC)"}, {"method": "r²SCAN, corrected for spin–orbit coupling", "program": "our DFT code", "structure_from": "r²SCAN", "spin_orbit_shift_from": {"formation energy": "r²SCAN+SOC in our DFT code", "cohesive energy": "r²SCAN+SOC in our DFT code"}, "values": {"formation energy": -0.456}, "vCPU_hours": 0.28, "longest_run": "Our DFT code, r²SCAN+SOC single point with band energies (36 atoms, 8 k-points, bands at 12 k-points): 64 s on 16 vCPUs (AMD EPYC)"}], "functionals with a Hubbard U": [{"method": "PBE+U", "program": "our DFT code", "is_fitted_to_such_measurements": true, "notes": ["The reference energies of O₂, F₂, Cl₂ and each metal with a U, and most values of U, were fitted to measured formation enthalpies, which may have included this crystal's."], "caution": "Some of these results are doubtful; see the notes after them.", "values": {"formation energy": -0.117}, "volume_above_measured_percent": 39.3, "magnetic_order": "ferrimagnetic, undecided", "vCPU_hours": 68, "longest_run": "Our DFT code, PBE+U search for the lowest filling of the orbitals (36 atoms, 4 k-points, spin-polarised, light settings): 40 min on 4 vCPUs (Intel Xeon)"}, {"method": "r²SCAN+U+rVV10", "program": "our DFT code", "is_fitted_to_such_measurements": true, "notes": ["The reference energies of O₂, F₂, Cl₂ and each metal with a U, and most values of U, were fitted to measured formation enthalpies, which may have included this crystal's."], "values": {"formation energy": -0.132}, "volume_above_measured_percent": 1.6, "magnetic_order": "none", "vCPU_hours": 13, "longest_run": "Our DFT code, r²SCAN+U+rVV10 relaxation (36 atoms, 8 k-points, spin-polarised, 16 steps): 5.0 min on 16 vCPUs (Intel Xeon)"}, {"method": "r²SCAN+U+rVV10, corrected for spin–orbit coupling", "program": "our DFT code", "structure_from": "r²SCAN+U+rVV10", "spin_orbit_shift_from": {"formation energy": "r²SCAN+U+rVV10+SOC in our DFT code"}, "is_fitted_to_such_measurements": true, "notes": ["The reference energies of O₂, F₂, Cl₂ and each metal with a U, and most values of U, were fitted to measured formation enthalpies, which may have included this crystal's."], "values": {"formation energy": -0.115}, "vCPU_hours": 4.6, "longest_run": "Our DFT code, r²SCAN+U+rVV10+SOC single point with band energies (36 atoms, 8 k-points, bands at 10 k-points): 8.7 min on 32 vCPUs (AMD EPYC)"}], "hybrid functionals": [{"method": "B3LYP", "program": "our DFT code", "caution": "Some of these results are doubtful; see the notes after them.", "values": {"formation energy": -0.497}, "volume_above_measured_percent": 28.2, "magnetic_order": "none", "vCPU_hours": 2.9, "longest_run": "Our DFT code, B3LYP relaxation (36 atoms, 4 k-points, 6 steps): 91 s on 32 vCPUs (AMD EPYC)"}, {"method": "HSE06", "program": "our DFT code", "caution": "Some of these results are doubtful; see the notes after them.", "values": {"formation energy": -0.508}, "volume_above_measured_percent": 13.9, "magnetic_order": "none", "vCPU_hours": 3.5, "longest_run": "Our DFT code, r²SCAN single point with band energies (36 atoms, 8 k-points, bands at 26 k-points): 93 s on 16 vCPUs (AMD EPYC)"}, {"method": "HSE06+D3", "program": "our DFT code", "values": {"formation energy": -0.37}, "volume_above_measured_percent": -6.7, "magnetic_order": "none", "vCPU_hours": 5.1, "longest_run": "Our DFT code, HSE06+D3 relaxation (36 atoms, 8 k-points, 7 steps): 6.5 min on 32 vCPUs (AMD EPYC)"}, {"method": "HSEsol", "program": "our DFT code", "values": {"formation energy": -0.509}, "volume_above_measured_percent": 4.0, "magnetic_order": "none", "vCPU_hours": 16, "longest_run": "Our DFT code, HSEsol relaxation (36 atoms, 4 k-points, 7 steps): 24 min on 32 vCPUs (AMD EPYC)"}, {"method": "PBE0", "program": "our DFT code", "caution": "Some of these results are doubtful; see the notes after them.", "values": {"formation energy": -0.52}, "volume_above_measured_percent": 14.0, "magnetic_order": "none", "vCPU_hours": 3.1, "longest_run": "Our DFT code, PBE0 relaxation (36 atoms, 4 k-points, 6 steps): 2.2 min on 32 vCPUs (Intel Xeon)"}, {"method": "r²SCAN0", "program": "our DFT code", "values": {"formation energy": -0.554}, "volume_above_measured_percent": 8.7, "magnetic_order": "none", "vCPU_hours": 3.3, "longest_run": "Our DFT code, r²SCAN0 relaxation (36 atoms, 4 k-points, 6 steps): 2.0 min on 32 vCPUs (AMD EPYC)"}, {"method": "r²SCANh", "program": "our DFT code", "values": {"formation energy": -0.51}, "volume_above_measured_percent": 9.2, "magnetic_order": "none", "vCPU_hours": 3.1, "longest_run": "Our DFT code, r²SCANh relaxation (36 atoms, 4 k-points, 6 steps): 1.9 min on 32 vCPUs (Intel Xeon)"}, {"method": "HSE06, corrected for spin–orbit coupling", "program": "our DFT code", "structure_from": "HSE06", "spin_orbit_shift_from": {"formation energy": "r²SCAN+SOC in our DFT code"}, "caution": "Some of these results are doubtful; see the notes after them.", "values": {"formation energy": -0.49}, "vCPU_hours": 4.9, "longest_run": "Our DFT code, HSE06+SOC single point with band energies (36 atoms, 4 k-points, bands at 1 k-point): 8.4 min on 32 vCPUs (AMD EPYC)"}], "quantum Monte Carlo and coupled clusters": [{"method": "diffusion Monte Carlo", "program": "QMCPACK 4.4.0; Quantum ESPRESSO 7.5", "structure_from": "r²SCAN+U+rVV10", "uncertainty_of_the_calculation": {"cohesive energy": 0.08}, "notes": ["In our tests, compounds of Nb, Mo, Rh, Pd, W and Pt were bound too weakly, by up to 1.5 eV for each such atom, so the cohesive energy of MoI₂ may be up to 0.50 eV per atom too low, beyond its error.", "Spin–orbit coupling, which is left out, lowers the free atoms by about 0.21 eV per atom, by measured or calculated levels, so the cohesive energy of MoI₂ is too high by up to about that much, here and in a functional alike."], "values": {"cohesive energy": 3.25}}]}, "without_a_value": [{"methods": ["AFQMC on cohesion"], "why": "Our set-up doesn't run it: Its cell has over 96 electrons to be walked, which is too many for the memory that a run is given here, in the larger basis that a cohesive energy needs."}, {"methods": ["the RPA on formation and cohesion"], "why": "Our set-up doesn't run it: For the cell of this crystal, with 36 atoms in 1364 Å³, one of the RPA's runs could outlast the 20 hours on 32 vCPUs that a run is given here. The time also goes by a cell's electrons and its symmetry."}], "notes_on_the_results": {"notes_on_several_methods": [{"methods": ["AM05", "BLYP", "PBE", "revPBE", "RPBE", "revTPSS", "PBE+U", "B3LYP", "HSE06", "PBE0", "HSE06, corrected for spin–orbit coupling"], "note": "Its relaxation moved far from the starting structure, so its bonding may differ from the real crystal's."}, {"methods": ["BLYP", "revPBE", "RPBE", "PBE+U", "B3LYP"], "note": "Its layers, chains or molecules are all but unbound in this functional, so its volume probably depends on where the relaxation stopped."}]}}